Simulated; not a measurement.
{"formula": "Ba3SnTeS4", "space_group": "Cmcm", "property": "Bader charges", "method": {"name": "r²SCAN+rVV10, with Bader's analysis of the density", "program": "our DFT code", "known_error": "In our tests on over 100 crystals, our DFT code's and VASP's mean charges of an element differed by 0.01 e in the median, and by about 0.3 e at most, in perchlorates, where our DFT code's match a calculation with all the electrons."}, "notes": ["A Bader charge is not an oxidation state: in a salt it's usually smaller, and in an alloy it also counts how the atoms share the space.", "Our own script averages the atoms' charges, and gives any maximum of the density on a bond between two like atoms of a non-metal or metalloid to those atoms.", "The values leave out spin–orbit coupling.", "The remaining notes are on the crystal's structure and ground state.", "The gap in r²SCAN+rVV10 is typically 20 to 30% too narrow, by our tests.", "With spin–orbit coupling a gap in r²SCAN+rVV10 is usually too narrow, so it needn't be nearer the real one than the gap without."], "structure": {"cell": {"a": 6.968, "b": 16.442, "c": 9.795}, "sites": [["Ba", "4c", 0, 0.0498, 0.25], ["Ba", "8f", 0, 0.3456, 0.0164], ["Sn", "4c", 0, 0.8162, 0.25], ["Te", "4c", 0, 0.504, 0.25], ["S", "8f", 0, 0.1068, 0.5475], ["S", "8g", 0.2264, 0.2313, 0.25]], "relaxed_in": "r²SCAN+rVV10", "starting_structure": "a calculated one from the Open Quantum Materials Database"}, "values": {"mean_charges_e": {"Ba": 1.49, "Sn": 1.55, "Te": -1.37, "S": -1.16}, "mean_basin_volumes_Å3": {"Ba": 27.9, "Sn": 16.6, "Te": 53.0, "S": 31.9}}, "ground_state": {"method": "r²SCAN+rVV10", "program": "our DFT code", "energy_above_hull_meV_per_atom": 10, "magnetic_order": "none"}, "run_times": {"this_property": ["Our DFT code, r²SCAN+rVV10 single point with Bader charges (18 atoms, 72 k-points): 13 s on 16 vCPUs (AMD EPYC)."]}}